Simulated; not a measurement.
{"formula": "Ca3MgIn3", "space_group": "C2/m", "property": "plasma frequency and Fermi velocity", "method": {"name": "r²SCAN", "program": "The DFT code and BoltzTraP2 26.3.1", "known_error": "In our tests on 28 metals, its plasma frequencies missed the measured ones by 13% in the median and were mostly too high, most of all in the magnets Fe and FeSn, at 1.7 and 2.6 times the measured."}, "notes": ["BoltzTraP2 interpolated the bands from 2881 irreducible k-points. The sums over the Fermi surface are at 300 K, without spin–orbit coupling. The plasma frequency is Drude's, unscreened. All electrons are taken to have one mean free path λ, which isn't calculated. Correlations that make electrons heavier are left out."], "structure": {"cell": {"a": 11.982, "b": 4.721, "c": 15.695, "beta": 109.69}, "sites": [["Ca", "4i", 0.0233, 0, 0.3812], ["Ca", "4i", 0.1077, 0, 0.9225], ["Ca", "4i", 0.2374, 0, 0.2253], ["Mg", "4i", 0.2636, 0, 0.594], ["In", "4i", 0.3751, 0, 0.4489], ["In", "4i", 0.3907, 0, 0.9234], ["In", "4i", 0.4721, 0, 0.7655]], "relaxed_in": "r²SCAN", "starting_structure": "a calculated one from the Alexandria database"}, "values": {"plasma_frequency_eV": 3.24, "rms_fermi_velocity_1e5_m_per_s": 4.34, "resistivity_times_mean_free_path_1e-16_ohm_m2": 21.7, "lowest_plasma_frequency_eV": 2.48, "highest_plasma_frequency_eV": 4.27, "resistivity_times_mean_free_path_along_best_axis_1e-16_ohm_m2": 13.1, "resistivity_times_mean_free_path_along_worst_axis_1e-16_ohm_m2": 36.0}, "ground_state": {"method": "r²SCAN", "program": "dft", "energy_above_hull_meV_per_atom": 49, "magnetic_order": "none"}, "notes_on_the_results": {"notes": ["The plasma frequency is 4.27 eV along b, 2.65 at 19° from c and 2.48 at 19° from the normal to the bc plane, with a root mean square of 3.24. On their own k-mesh, these sums have 0.64 states per eV and atom at the Fermi level.", "The resistivity times λ is 13.1 × 10⁻¹⁶ Ω m² along b, 29.3 at 10° from c and 36.0 at 10° from the normal to the bc plane, with a harmonic mean of 21.7."]}, "run_times": {"this_property": ["r²SCAN single point with band energies, 10 runs (14 atoms, 120 k-points): from 21 s (bands at 148 k-points) to 88 s (bands at 320 k-points) on 16 vCPUs, summing to 9.0 min.", "BoltzTraP2, band interpolation and Boltzmann transport, 5 runs (14 atoms, 9 bands): from 3 s (58 irreducible k-points) to 41 s (2,881 irreducible k-points) on 4 vCPUs (Intel Xeon), summing to 57 s.", "Together these used 2.5 vCPU-hours."]}}